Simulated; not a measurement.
{"formula": "LaAlO3", "space_group": "P-1", "property": "electric field gradients and quadrupole couplings", "method": {"name": "r²SCAN", "program": "dft", "known_error": "In our tests on 74 crystals, 83 quadrupole couplings of various elements lay typically 10% from the measured ones, and within 25% four times in five, though small ones can be far off."}, "notes": ["The gradients are for atoms at rest. Vzz is the tensor's principal value of largest size. A coupling is the size of eQVzz/h, for the isotope's tabulated quadrupole moment Q (Stone, IAEA, INDC(NDS)-0833, 2021). A site's number counts its element's sites in the structure's order.", "The remaining notes are on the crystal's structure and ground state.", "The gap in r²SCAN is typically 20 to 30% too narrow, by our tests."], "caution": "Some of these results are doubtful; see the notes after them.", "values": {"sites": {"La1": {"Vzz_1e21_V_per_m2": -11.9, "asymmetry": 0.88, "isotope": "139La", "quadrupole_coupling_size_MHz": 59.1, "highest_NQR_line_MHz": 11.6}, "La2": {"Vzz_1e21_V_per_m2": 12.7, "asymmetry": 0.69, "isotope": "139La", "quadrupole_coupling_size_MHz": 63.3, "highest_NQR_line_MHz": 12.9}, "La3": {"Vzz_1e21_V_per_m2": 21.5, "asymmetry": 0.72, "isotope": "139La", "quadrupole_coupling_size_MHz": 107, "highest_NQR_line_MHz": 21.7}, "Al1": {"Vzz_1e21_V_per_m2": -1.18, "asymmetry": 0.81, "Vzz_axis": "at 32° to its shortest bond (to O)", "isotope": "27Al", "quadrupole_coupling_size_MHz": 4.19, "highest_NQR_line_MHz": 1.14}, "Al2": {"Vzz_1e21_V_per_m2": -1.45, "asymmetry": 0.83, "Vzz_axis": "towards a neighbouring O", "isotope": "27Al", "quadrupole_coupling_size_MHz": 5.13, "highest_NQR_line_MHz": 1.4}, "Al3": {"Vzz_1e21_V_per_m2": -1.46, "asymmetry": 0.39, "Vzz_axis": "at 20° to its shortest bond (to O)", "isotope": "27Al", "quadrupole_coupling_size_MHz": 5.17, "highest_NQR_line_MHz": 1.51}, "O1": {"Vzz_1e21_V_per_m2": -1.72, "asymmetry": 0.87, "isotope": "17O", "quadrupole_coupling_size_MHz": 1.07, "highest_NQR_line_MHz": 0.288}, "O2": {"Vzz_1e21_V_per_m2": 1.86, "asymmetry": 0.46, "isotope": "17O", "quadrupole_coupling_size_MHz": 1.15, "highest_NQR_line_MHz": 0.332}, "O3": {"Vzz_1e21_V_per_m2": 2.08, "asymmetry": 0.99, "isotope": "17O", "quadrupole_coupling_size_MHz": 1.29, "highest_NQR_line_MHz": 0.341}, "O4": {"Vzz_1e21_V_per_m2": -2.84, "asymmetry": 0.8, "isotope": "17O", "quadrupole_coupling_size_MHz": 1.76, "highest_NQR_line_MHz": 0.481}, "O5": {"Vzz_1e21_V_per_m2": 1.9, "asymmetry": 0.97, "isotope": "17O", "quadrupole_coupling_size_MHz": 1.17, "highest_NQR_line_MHz": 0.312}, "O6": {"Vzz_1e21_V_per_m2": 2.16, "asymmetry": 0.58, "isotope": "17O", "quadrupole_coupling_size_MHz": 1.34, "highest_NQR_line_MHz": 0.379}, "O7": {"Vzz_1e21_V_per_m2": 1.87, "asymmetry": 0.21, "isotope": "17O", "quadrupole_coupling_size_MHz": 1.16, "highest_NQR_line_MHz": 0.345}, "O8": {"Vzz_1e21_V_per_m2": -1.65, "asymmetry": 0.54, "isotope": "17O", "quadrupole_coupling_size_MHz": 1.02, "highest_NQR_line_MHz": 0.292}, "O9": {"Vzz_1e21_V_per_m2": -3.41, "asymmetry": 0.48, "isotope": "17O", "quadrupole_coupling_size_MHz": 2.11, "highest_NQR_line_MHz": 0.608}}}, "structure": {"cell": {"a": 6.81, "b": 6.87, "c": 9.718, "alpha": 70.23, "beta": 82.98, "gamma": 77.92}, "sites": [["La", "2i", 0.0654, 0.4125, 0.3349], ["La", "2i", 0.2401, 0.2462, 0.998], ["La", "2i", 0.4091, 0.7836, 0.3589], ["Al", "2i", 0.0644, 0.0248, 0.6998], ["Al", "2i", 0.2776, 0.7695, 0.9868], ["Al", "2i", 0.4078, 0.6631, 0.7103], ["O", "2i", 0.0502, 0.7236, 0.4052], ["O", "2i", 0.118, 0.5874, 0.0678], ["O", "2i", 0.143, 0.1082, 0.2628], ["O", "2i", 0.149, 0.0092, 0.8676], ["O", "2i", 0.2624, 0.9007, 0.6046], ["O", "2i", 0.2721, 0.4584, 0.7418], ["O", "2i", 0.3939, 0.8444, 0.1077], ["O", "2i", 0.3967, 0.405, 0.4103], ["O", "2i", 0.4754, 0.6904, 0.869]], "relaxed_in": "r²SCAN", "starting_structure": "a calculated one from the Alexandria database"}, "ground_state": {"method": "r²SCAN", "program": "dft", "energy_above_hull_meV_per_atom": 84, "magnetic_order": "none"}, "notes_on_the_results": {"notes": ["By Löwdin's projections, Al1's p orbital along the axis of Vzz holds 0.43 electrons, and the two across it 0.42 each on average; Al2's p orbital along the axis of Vzz holds 0.45 electrons, and the two across it 0.41 each on average; Al3's p orbital along the axis of Vzz holds 0.45 electrons, and the two across it 0.43 each on average. These counts move charge from anions to cations, so they compare only between sites with like neighbours, and to about 0.03 electron. In our tests an imbalance of under 0.2 electron followed the gradient poorly.", "Where the asymmetry is near 1, Vzz's sign and axis say little.", "The remaining notes are on the crystal's structure and ground state.", "The crystal lies 84 meV per atom above another structure of this formula, a measured one (COD 1521190) in space group R-3c."]}, "run_times": {"this_property": ["r²SCAN single point with electric field gradients (30 atoms, 112 k-points): 19 s on 16 vCPUs (AMD EPYC).", "r²SCAN single point (30 atoms, 112 k-points): 31 s on 16 vCPUs (AMD EPYC).", "Together these used 13 vCPU-minutes."]}}